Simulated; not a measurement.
{"material": "amorphous Si₀.₈Al₀.₂O₁.₉ on monolayer MoTe₂", "family": "amorphous insulators on monolayer channels", "design": {"channel": "MoTe2", "host": "Si", "guest": "Al", "share": 0.2, "nitrogen": 0}, "what": "one periodic stack of amorphous Si₀.₈Al₀.₂O₁.₉ and monolayer MoTe₂, with two interfaces", "formula": "Al12Mo12H8O118Si48Te24", "method": "A stack is periodic, with one perfect trigonal prismatic sheet of 12 formula units between the two faces of a film of the insulator. The film was melted and quenched alone by the learned potential PET-MAD, with every mass set to 25 u, and four hydrogens on each face, which extra anions balance (two H₂O in an oxide). Restraints kept it within 21 Å, the anions apart, and each hydrogen on an anion near its face. That potential, with D3's dispersion, laid the sheet on the film and set the stack's height. Then r²SCAN+rVV10 relaxed its atoms for up to about eight steps at Γ, and r²SCAN at one other k-point lined up the sheet and the film's middle by the potentials at their atoms. The insulator's edges are medians over 6 cells of the glass alone, which PET-MAD quenched and r²SCAN relaxed. They are from PBE0 with 1/ε∞ of exact exchange, in one snapshot of PET-MAD's zero-point and 300 K vibrations. The sheet is cut from the 2H crystal, as r²SCAN+rVV10 relaxes that. Its edges are the free sheet's in HSE06, each moved as spin–orbit coupling moves r²SCAN's. The code is our DFT code, but for the crystal, the spin–orbit shifts and the glass's ε∞, which are VASP's.", "check_against_measurements": {"summary": "This method failed its check, against 20 barriers for holes by photoemission on MoS₂ and WS₂ of one or more layers. A change of insulator was 1.31 eV off (root mean square), where 0.5 was allowed and predicting no change gives 1.28. The values were 1.0 eV off, and the worst, one each of TiO₂ and ZnO, 2.5 eV. Three changes of channel on silica were 0.95 eV off, against 0.57. Six conduction edges by internal photoemission were from 0.4 eV too low to 1.4 eV too high. These figures are from before hydrogen was tethered to the anions in the melt. The channel's gap, which the barrier for electrons subtracts, is unchecked, as are the density, the permittivity and the bonds.", "properties": {}}, "caveats": ["The barriers rest on the dipoles of the film's faces, which the potential and the assumed amount of hydrogen set, and the standard errors leave that out. The potential feels no long-range field, and nothing keeps a film unpolarised. So a stack's barriers are for the film's middle, between faces whose own can differ by 2 eV. An insulator that is grown on a sheet may meet it quite differently, and its screening of the sheet's gap isn't included.", "A stack has a gap if r²SCAN gives it over 0.3 eV at its one k-point. The others are averaged in, and the mean is unsound if they are the majority.", "By our own rule, a cell is partly crystallised if its cations' strongest Bragg peak is over half a perfect crystal's. Glassy ones have 0.15 to 0.4 of it, and some lie between.", "The hybrid's gaps of these glasses can miss those of real films by about 2 eV either way. Silica's is 9.9 eV against a measured 8.9 (Afanas'ev and Stesmans, 2000).", "The quick quench leaves defects in some films, such as molecules of water, or silicon with under four anions."], "against_photoemission": "This very pair wasn't compared. In the check's SiO₂ on multilayer MoTe₂, the insulator's conduction edge over the channel's valence edge is 0.28 eV below one group's measured value. This design may miss by another amount.", "this_stack": {"electron_barrier_ev": 1.592, "hole_barrier_ev": 6.012, "r2scan_gap_at_one_k_point_ev": 1.518}, "mean_of_all_stacks": {"electron_barrier_ev": 2.164, "hole_barrier_ev": 5.44, "percent_with_a_gap": 100.0}, "partly_crystallised": false, "strongest_bragg_peak_of_the_cations": 0.148, "closest_pair_across_without_hydrogen": {"atoms": "Te–O", "angstrom": 3.15}, "hydrogens_on_no_anion": 0, "oxygens_with_two_or_more_hydrogens": 1, "silicons_with_under_four_anions": 0, "quench_ps": 13.8, "structure_from_learned_potential": {"lattice_angstrom": [[12.271, 0.0, 0.0], [-6.135, 10.627, 0.0], [0.0, 0.0, 28.251]], "sites_fractional": [["Mo", 0.1771, 0.6592, 0.0691], ["Te", 0.8424, 0.3264, 0.0049], ["Te", 0.8415, 0.3241, 0.1323], ["Mo", 0.3429, 0.9928, 0.0683], ["Te", 0.009, 0.6567, 0.0064], ["Te", 0.009, 0.6596, 0.1321], ["Mo", 0.1757, 0.1586, 0.0682], ["Te", 0.8437, 0.8259, 0.0035], ["Te", 0.8414, 0.8244, 0.131], ["Mo", 0.3419, 0.4923, 0.0678], ["Te", 0.0096, 0.1588, 0.0047], ["Te", 0.0081, 0.1571, 0.1317], ["Mo", 0.5091, 0.827, 0.0674], ["Te", 0.1749, 0.4922, 0.0047], ["Te", 0.1762, 0.4914, 0.1319], ["Mo", 0.5094, 0.3256, 0.0683], ["Te", 0.1761, 0.9921, 0.0045], ["Te", 0.1751, 0.9916, 0.1315], ["Mo", 0.6767, 0.6585, 0.0667], ["Te", 0.3426, 0.3251, 0.0045], ["Te", 0.3425, 0.3267, 0.1315], ["Mo", 0.8422, 0.9916, 0.0678], ["Te", 0.5075, 0.6588, 0.0042], ["Te", 0.512, 0.6606, 0.1295], ["Mo", 0.6755, 0.1592, 0.068], ["Te", 0.3411, 0.8256, 0.0044], ["Te", 0.344, 0.8269, 0.1322], ["Mo", 0.8408, 0.491, 0.0693], ["Te", 0.5087, 0.1591, 0.0044], ["Te", 0.5097, 0.1593, 0.1318], ["Mo", 0.0088, 0.8256, 0.068], ["Te", 0.6761, 0.4899, 0.0042], ["Te", 0.6745, 0.4933, 0.1321], ["Mo", 0.0089, 0.3252, 0.0684], ["Te", 0.6759, 0.9931, 0.0041], ["Te", 0.676, 0.9922, 0.1312], ["Si", 0.465, 0.5409, 0.6622], ["O", 0.1378, 0.2418, 0.7604], ["O", 0.8919, 0.2021, 0.4031], ["Si", 0.5005, 0.9862, 0.6125], ["O", 0.935, 0.1156, 0.3199], ["Si", 0.9139, 0.5206, 0.4251], ["Si", 0.3938, 0.0726, 0.8401], ["O", 0.9176, 0.4959, 0.7427], ["O", 0.8365, 0.9771, 0.2226], ["O", 0.6181, 0.7303, 0.4159], ["O", 0.4701, 0.6308, 0.8452], ["O", 0.0675, 0.2258, 0.5655], ["O", 0.4067, 0.9984, 0.2542], ["O", 0.3514, 0.5637, 0.6798], ["O", 0.7627, 0.3389, 0.5193], ["O", 0.8852, 0.9983, 0.4529], ["O", 0.447, 0.9827, 0.56], ["O", 0.1966, 0.8013, 0.4195], ["O", 0.0798, 0.3779, 0.8163], ["O", 0.0892, 0.0834, 0.3766], ["O", 0.8636, 0.6044, 0.8241], ["Si", 0.9758, 0.9787, 0.6549], ["Si", 0.9391, 0.8342, 0.3286], ["O", 0.6944, 0.9457, 0.7063], ["O", 0.0424, 0.8134, 0.3564], ["O", 0.9759, 0.9825, 0.7674], ["Al", 0.5548, 0.1411, 0.744], ["Al", 0.8856, 0.8666, 0.4427], ["Si", 0.8101, 0.3623, 0.5715], ["O", 0.0508, 0.892, 0.4475], ["O", 0.5895, 0.6741, 0.6471], ["O", 0.5549, 0.2459, 0.2698], ["O", 0.6094, 0.3889, 0.3587], ["O", 0.9773, 0.5213, 0.3747], ["Si", 0.8396, 0.5694, 0.6341], ["O", 0.0811, 0.8403, 0.7663], ["O", 0.6225, 0.9694, 0.4096], ["Si", 0.5619, 0.5769, 0.8585], ["Si", 0.0634, 0.7884, 0.4109], ["O", 0.846, 0.8297, 0.3749], ["Si", 0.6366, 0.9847, 0.3536], ["O", 0.7157, 0.265, 0.6098], ["Al", 0.761, 0.394, 0.7257], ["O", 0.5076, 0.9514, 0.3276], ["Si", 0.1932, 0.1904, 0.4128], ["Si", 0.3857, 0.3036, 0.6086], ["O", 0.4526, 0.7348, 0.5647], ["O", 0.2959, 0.4954, 0.7741], ["O", 0.458, 0.0474, 0.8862], ["O", 0.9455, 0.3434, 0.5794], ["O", 0.344, 0.7248, 0.3852], ["Si", 0.686, 0.7709, 0.366], ["O", 0.7276, 0.2329, 0.7468], ["Al", 0.5286, 0.383, 0.7386], ["O", 0.1182, 0.234, 0.4461], ["O", 0.4862, 0.1031, 0.6394], ["Si", 0.0628, 0.4587, 0.361], ["Si", 0.6963, 0.6472, 0.2825], ["O", 0.6306, 0.9922, 0.6155], ["Si", 0.7884, 0.1656, 0.7819], ["O", 0.4904, 0.4258, 0.8671], ["Si", 0.5721, 0.9605, 0.4634], ["O", 0.2789, 0.2284, 0.5688], ["O", 0.2973, 0.7741, 0.2966], ["O", 0.3973, 0.4379, 0.62], ["O", 0.1123, 0.3641, 0.6516], ["O", 0.3375, 0.1343, 0.3143], ["O", 0.6076, 0.5131, 0.4369], ["O", 0.3055, 0.2864, 0.3778], ["O", 0.8728, 0.1598, 0.6429], ["O", 0.5025, 0.7804, 0.7616], ["O", 0.69, 0.7828, 0.5668], ["Si", 0.0164, 0.3021, 0.5346], ["O", 0.351, 0.1726, 0.8575], ["Si", 0.7675, 0.6076, 0.7871], ["Si", 0.6209, 0.3984, 0.4144], ["Al", 0.6619, 0.2535, 0.4747], ["O", 0.6137, 0.8835, 0.499], ["O", 0.6908, 0.4679, 0.7603], ["O", 0.9732, 0.3387, 0.3288], ["O", 0.4934, 0.1354, 0.7976], ["Al", 0.4195, 0.6378, 0.7894], ["O", 0.0608, 0.034, 0.6089], ["O", 0.6541, 0.6158, 0.8122], ["O", 0.6462, 0.6401, 0.9057], ["Si", 0.2103, 0.5163, 0.6596], ["Si", 0.9984, 0.5286, 0.6949], ["O", 0.1435, 0.5653, 0.6983], ["Si", 0.4133, 0.1324, 0.2661], ["Si", 0.294, 0.9266, 0.5544], ["O", 0.9715, 0.6258, 0.6637], ["O", 0.8488, 0.7386, 0.2887], ["Si", 0.1278, 0.1353, 0.5658], ["O", 0.96, 0.4769, 0.8626], ["O", 0.3339, 0.2002, 0.6534], ["O", 0.2546, 0.3219, 0.8407], ["Si", 0.9643, 0.3053, 0.6378], ["Si", 0.4887, 0.7, 0.2589], ["Si", 0.3167, 0.2569, 0.322], ["Si", 0.168, 0.0101, 0.4807], ["O", 0.5479, 0.2746, 0.447], ["O", 0.7838, 0.7314, 0.4719], ["Si", 0.3034, 0.764, 0.4336], ["O", 0.1804, 0.5459, 0.3274], ["O", 0.01, 0.9633, 0.2988], ["Si", 0.72, 0.7488, 0.6178], ["O", 0.8543, 0.5071, 0.586], ["Si", 0.5707, 0.7615, 0.5326], ["O", 0.8344, 0.2454, 0.8299], ["Si", 0.972, 0.8574, 0.744], ["Si", 0.4291, 0.8944, 0.2795], ["Si", 0.1951, 0.3619, 0.7968], ["O", 0.3885, 0.8542, 0.641], ["O", 0.418, 0.879, 0.4597], ["O", 0.4304, 0.6641, 0.3123], ["O", 0.4255, 0.3734, 0.2946], ["Si", 0.6383, 0.6477, 0.4577], ["Si", 0.0073, 0.119, 0.7453], ["O", 0.3836, 0.5889, 0.2251], ["O", 0.9901, 0.5008, 0.4676], ["O", 0.6679, 0.0238, 0.7896], ["O", 0.0017, 0.6977, 0.8981], ["Si", 0.123, 0.5016, 0.464], ["Si", 0.8831, 0.1964, 0.3475], ["O", 0.735, 0.1235, 0.3337], ["O", 0.1783, 0.2132, 0.2976], ["O", 0.9214, 0.3897, 0.6681], ["O", 0.9917, 0.3013, 0.9025], ["Al", 0.3193, 0.7247, 0.5881], ["O", 0.6256, 0.7094, 0.2518], ["O", 0.2172, 0.5806, 0.6104], ["O", 0.9396, 0.6631, 0.4283], ["O", 0.5059, 0.983, 0.7244], ["Al", 0.9506, 0.1565, 0.4496], ["O", 0.7992, 0.6753, 0.623], ["Si", 0.0559, 0.0999, 0.3226], ["O", 0.2502, 0.1189, 0.4442], ["O", 0.2625, 0.9954, 0.5983], ["O", 0.0076, 0.0958, 0.689], ["O", 0.7662, 0.4175, 0.4287], ["O", 0.9112, 0.2157, 0.499], ["O", 0.5661, 0.2697, 0.7084], ["Si", 0.5946, 0.9232, 0.7461], ["O", 0.2529, 0.9619, 0.5054], ["O", 0.4211, 0.3212, 0.7825], ["O", 0.5246, 0.3274, 0.6001], ["O", 0.8196, 0.9021, 0.6391], ["O", 0.7342, 0.4489, 0.6669], ["O", 0.1173, 0.6921, 0.8219], ["O", 0.2758, 0.9401, 0.8223], ["Si", 0.9865, 0.6168, 0.8505], ["Si", 0.189, 0.8187, 0.7896], ["O", 0.6447, 0.6462, 0.3357], ["O", 0.241, 0.6428, 0.4682], ["Al", 0.3462, 0.8805, 0.7011], ["Al", 0.5745, 0.381, 0.2985], ["Al", 0.6064, 0.2885, 0.6403], ["O", 0.2303, 0.779, 0.5601], ["O", 0.6704, 0.5147, 0.2652], ["O", 0.5455, 0.6405, 0.5], ["O", 0.2907, 0.9851, 0.6931], ["O", 0.3347, 0.1443, 0.2208], ["O", 0.8993, 0.1544, 0.757], ["Si", 0.3801, 0.3079, 0.8368], ["Si", 0.3109, 0.6756, 0.3315], ["Al", 0.7508, 0.0092, 0.651], ["O", 0.2673, 0.7933, 0.7498], ["O", 0.0958, 0.0463, 0.5197], ["Si", 0.9687, 0.3527, 0.8526], ["O", 0.8379, 0.7278, 0.752], ["O", 0.1286, 0.4279, 0.5108], ["O", 0.9911, 0.8782, 0.6866], ["O", 0.6222, 0.1008, 0.4799], ["O", 0.678, 0.8808, 0.3381], ["O", 0.499, 0.8359, 0.2459], ["O", 0.5085, 0.4827, 0.7034], ["Si", 0.3316, 0.0684, 0.6464], ["O", 0.1227, 0.4464, 0.4114], ["H", 0.7557, 0.9275, 0.2375], ["H", 0.8951, 0.9757, 0.245], ["H", 0.3057, 0.2029, 0.2264], ["H", 0.3498, 0.5069, 0.2396], ["H", 0.6746, 0.7278, 0.9106], ["H", 0.5158, 0.0182, 0.8794], ["H", 0.0588, 0.2821, 0.902], ["H", 0.9242, 0.6886, 0.91]]}, "structure_after_r2scan": {"lattice_angstrom": [[12.271, 0.0, 0.0], [-6.135, 10.627, 0.0], [0.0, 0.0, 28.251]], "sites_fractional": [["Mo", 0.1875, 0.6456, 0.0665], ["Te", 0.8364, 0.3127, 0.0007], ["Te", 0.8378, 0.3104, 0.1336], ["Mo", 0.322, 0.9636, 0.0668], ["Te", 0.0018, 0.6435, 0.011], ["Te", 0.0049, 0.6458, 0.1253], ["Mo", 0.1873, 0.1452, 0.0669], ["Te", 0.8406, 0.8138, 0.9999], ["Te", 0.8377, 0.8118, 0.1331], ["Mo", 0.3217, 0.4642, 0.0657], ["Te", 0.0048, 0.1448, 0.0092], ["Te", 0.0038, 0.1448, 0.1246], ["Mo", 0.505, 0.8299, 0.0656], ["Te", 0.1701, 0.4789, 0.9997], ["Te", 0.1708, 0.4786, 0.1327], ["Mo", 0.5055, 0.3296, 0.0668], ["Te", 0.1717, 0.9792, 0.0001], ["Te", 0.1707, 0.9783, 0.1335], ["Mo", 0.69, 0.6456, 0.0657], ["Te", 0.338, 0.3118, 0.0001], ["Te", 0.3377, 0.3155, 0.132], ["Mo", 0.8211, 0.9622, 0.0665], ["Te", 0.5056, 0.6466, 0.009], ["Te", 0.5081, 0.648, 0.1223], ["Mo", 0.6872, 0.1452, 0.0665], ["Te", 0.3369, 0.8135, 0.9998], ["Te", 0.3386, 0.8124, 0.1329], ["Mo", 0.82, 0.4613, 0.0679], ["Te", 0.5048, 0.1467, 0.0091], ["Te", 0.5059, 0.1464, 0.1246], ["Mo", 0.005, 0.829, 0.0669], ["Te", 0.6723, 0.4772, 1.0], ["Te", 0.6707, 0.4801, 0.1339], ["Mo", 0.004, 0.3278, 0.0664], ["Te", 0.6723, 0.9802, 0.9995], ["Te", 0.6702, 0.9782, 0.1328], ["Si", 0.4675, 0.5439, 0.6607], ["O", 0.1357, 0.2431, 0.7602], ["O", 0.8907, 0.21, 0.405], ["Si", 0.502, 0.9901, 0.6121], ["O", 0.9367, 0.1153, 0.3254], ["Si", 0.9162, 0.5225, 0.4261], ["Si", 0.3912, 0.0736, 0.8396], ["O", 0.9183, 0.497, 0.7419], ["O", 0.8346, 0.9926, 0.2274], ["O", 0.622, 0.7346, 0.4163], ["O", 0.4641, 0.6275, 0.8419], ["O", 0.0691, 0.2276, 0.566], ["O", 0.4039, 0.9992, 0.2566], ["O", 0.3551, 0.5679, 0.6786], ["O", 0.7666, 0.3402, 0.5197], ["O", 0.8876, 0.0022, 0.4521], ["O", 0.4483, 0.9851, 0.5594], ["O", 0.1963, 0.8, 0.4199], ["O", 0.0775, 0.3815, 0.8151], ["O", 0.0954, 0.0835, 0.3775], ["O", 0.864, 0.5994, 0.8248], ["Si", 0.9776, 0.9814, 0.6552], ["Si", 0.9413, 0.8371, 0.3283], ["O", 0.6945, 0.9459, 0.7052], ["O", 0.0423, 0.8127, 0.3565], ["O", 0.9722, 0.9837, 0.767], ["Al", 0.5545, 0.1441, 0.7435], ["Al", 0.8873, 0.8705, 0.4419], ["Si", 0.8133, 0.3655, 0.5719], ["O", 0.0527, 0.8944, 0.4471], ["O", 0.5924, 0.6778, 0.6463], ["O", 0.5563, 0.2458, 0.2736], ["O", 0.6142, 0.3943, 0.3602], ["O", 0.9788, 0.5224, 0.3758], ["Si", 0.8431, 0.5735, 0.6339], ["O", 0.0855, 0.8483, 0.7655], ["O", 0.6256, 0.9715, 0.4099], ["Si", 0.5605, 0.5811, 0.858], ["Si", 0.064, 0.7893, 0.411], ["O", 0.8486, 0.8332, 0.3751], ["Si", 0.6376, 0.9862, 0.3537], ["O", 0.7185, 0.2697, 0.6104], ["Al", 0.7613, 0.3973, 0.7261], ["O", 0.5074, 0.9528, 0.3291], ["Si", 0.1964, 0.1935, 0.4132], ["Si", 0.388, 0.308, 0.6075], ["O", 0.4546, 0.7389, 0.5648], ["O", 0.2905, 0.4966, 0.7711], ["O", 0.464, 0.0532, 0.8834], ["O", 0.9486, 0.3466, 0.5794], ["O", 0.3461, 0.7246, 0.3858], ["Si", 0.6883, 0.7735, 0.3659], ["O", 0.727, 0.236, 0.7461], ["Al", 0.5304, 0.3873, 0.7383], ["O", 0.1187, 0.2359, 0.4459], ["O", 0.4882, 0.1076, 0.6383], ["Si", 0.0646, 0.4602, 0.3615], ["Si", 0.6968, 0.6489, 0.2827], ["O", 0.6323, 0.9966, 0.6152], ["Si", 0.7878, 0.1684, 0.7815], ["O", 0.49, 0.4289, 0.8659], ["Si", 0.5739, 0.9647, 0.463], ["O", 0.2806, 0.2311, 0.5679], ["O", 0.2985, 0.7754, 0.2981], ["O", 0.3993, 0.4428, 0.6179], ["O", 0.116, 0.3668, 0.6514], ["O", 0.3368, 0.1364, 0.3157], ["O", 0.6124, 0.5177, 0.4387], ["O", 0.3088, 0.2908, 0.3789], ["O", 0.8748, 0.1631, 0.6424], ["O", 0.5007, 0.7825, 0.7598], ["O", 0.6921, 0.7876, 0.5666], ["Si", 0.0188, 0.304, 0.5349], ["O", 0.3484, 0.1753, 0.8548], ["Si", 0.7694, 0.6087, 0.7889], ["Si", 0.6228, 0.4021, 0.4157], ["Al", 0.6678, 0.2595, 0.4738], ["O", 0.6153, 0.8884, 0.4994], ["O", 0.6918, 0.4711, 0.7601], ["O", 0.9746, 0.34, 0.3295], ["O", 0.4866, 0.1341, 0.7957], ["Al", 0.4131, 0.6392, 0.7875], ["O", 0.0638, 0.0369, 0.6094], ["O", 0.6573, 0.6189, 0.8131], ["O", 0.6476, 0.6564, 0.9023], ["Si", 0.2129, 0.5194, 0.6595], ["Si", 0.0007, 0.5312, 0.6948], ["O", 0.146, 0.5684, 0.6981], ["Si", 0.4143, 0.1347, 0.2675], ["Si", 0.2953, 0.929, 0.5541], ["O", 0.9748, 0.6295, 0.6634], ["O", 0.8495, 0.7425, 0.2888], ["Si", 0.1294, 0.1369, 0.5658], ["O", 0.9663, 0.4802, 0.8646], ["O", 0.3358, 0.205, 0.6523], ["O", 0.2551, 0.3276, 0.8392], ["Si", 0.968, 0.3083, 0.6377], ["Si", 0.4891, 0.7028, 0.2584], ["Si", 0.3181, 0.2597, 0.3227], ["Si", 0.1685, 0.0118, 0.4807], ["O", 0.5499, 0.2793, 0.4485], ["O", 0.7875, 0.7373, 0.4727], ["Si", 0.3054, 0.7654, 0.4335], ["O", 0.1821, 0.547, 0.3282], ["O", 0.0144, 0.9669, 0.2995], ["Si", 0.7231, 0.7529, 0.6173], ["O", 0.8576, 0.5109, 0.5857], ["Si", 0.5725, 0.766, 0.5326], ["O", 0.8339, 0.2498, 0.8287], ["Si", 0.9722, 0.8598, 0.7445], ["Si", 0.4296, 0.8966, 0.2805], ["Si", 0.1924, 0.3647, 0.7962], ["O", 0.3899, 0.8583, 0.6404], ["O", 0.4196, 0.8823, 0.4594], ["O", 0.4322, 0.6647, 0.3124], ["O", 0.4289, 0.3764, 0.2963], ["Si", 0.6422, 0.6529, 0.4583], ["Si", 0.0055, 0.1209, 0.7453], ["O", 0.3836, 0.5988, 0.2235], ["O", 0.9936, 0.5047, 0.4687], ["O", 0.668, 0.0263, 0.7881], ["O", 0.0218, 0.712, 0.895], ["Si", 0.1261, 0.5045, 0.4646], ["Si", 0.8835, 0.1989, 0.3491], ["O", 0.7363, 0.1256, 0.3347], ["O", 0.1791, 0.2191, 0.2999], ["O", 0.9255, 0.3937, 0.6671], ["O", 0.9788, 0.2826, 0.8993], ["Al", 0.3208, 0.7278, 0.5883], ["O", 0.6256, 0.7104, 0.2527], ["O", 0.2187, 0.5834, 0.6103], ["O", 0.9398, 0.6645, 0.429], ["O", 0.509, 0.9881, 0.7224], ["Al", 0.9514, 0.1599, 0.4493], ["O", 0.802, 0.6788, 0.6219], ["Si", 0.0588, 0.1021, 0.3239], ["O", 0.2531, 0.1232, 0.4457], ["O", 0.2649, 0.9995, 0.5976], ["O", 0.0083, 0.0985, 0.6889], ["O", 0.7683, 0.4177, 0.4305], ["O", 0.9132, 0.2172, 0.4997], ["O", 0.5681, 0.2741, 0.7075], ["Si", 0.5949, 0.9257, 0.7451], ["O", 0.2526, 0.9622, 0.5051], ["O", 0.4215, 0.3276, 0.7811], ["O", 0.5273, 0.332, 0.5997], ["O", 0.8218, 0.9054, 0.6384], ["O", 0.7375, 0.4538, 0.6666], ["O", 0.1145, 0.6888, 0.8177], ["O", 0.2731, 0.9378, 0.8241], ["Si", 0.9906, 0.6184, 0.8508], ["Si", 0.1892, 0.8208, 0.7893], ["O", 0.6474, 0.648, 0.3365], ["O", 0.2444, 0.6457, 0.4691], ["Al", 0.3486, 0.8861, 0.7007], ["Al", 0.5772, 0.3833, 0.2998], ["Al", 0.6092, 0.2942, 0.6403], ["O", 0.2313, 0.7816, 0.5605], ["O", 0.6735, 0.5166, 0.2666], ["O", 0.5477, 0.6449, 0.5002], ["O", 0.2933, 0.9906, 0.6921], ["O", 0.34, 0.1486, 0.2219], ["O", 0.8974, 0.1568, 0.7554], ["Si", 0.3797, 0.3125, 0.8358], ["Si", 0.3136, 0.6762, 0.3316], ["Al", 0.7525, 0.0124, 0.6506], ["O", 0.2703, 0.7995, 0.7492], ["O", 0.0959, 0.0467, 0.52], ["Si", 0.9677, 0.3524, 0.853], ["O", 0.8413, 0.7283, 0.7532], ["O", 0.1312, 0.4298, 0.5112], ["O", 0.99, 0.8796, 0.6868], ["O", 0.6237, 0.1053, 0.4793], ["O", 0.6793, 0.8827, 0.3382], ["O", 0.5018, 0.8405, 0.2477], ["O", 0.5113, 0.4832, 0.7005], ["Si", 0.3342, 0.0733, 0.6456], ["O", 0.1245, 0.4486, 0.4121], ["H", 0.7513, 0.9294, 0.2372], ["H", 0.8887, 0.9659, 0.2419], ["H", 0.3412, 0.2275, 0.2195], ["H", 0.3539, 0.512, 0.2316], ["H", 0.6053, 0.6543, 0.9317], ["H", 0.4213, 0.9783, 0.9025], ["H", 0.049, 0.3264, 0.9206], ["H", 0.9675, 0.6868, 0.9225]]}, "definitions": "The barrier for holes is the channel's valence edge less the insulator's, and that for electrons is the insulator's conduction edge less the channel's. By our own rule, the glass's valence edge passes over one filled level for every 20 anions, which in oxides usually puts it 0.2 to 0.7 eV under the highest, and with nitrogen can put it further. Its conduction edge passes over up to as many empty levels that are spread over fewer than ten atoms.", "run_times": ["r²SCAN and HSE06 on the channel in our DFT code, 2 runs (3 to 12 atoms): 17 to 235 s each on 16 vCPUs (AMD EPYC, Intel Xeon).", "melt, quench and vibrations of the glass with PET-MAD, 6 runs (116 atoms): 2,184 to 2,346 s each on 4 vCPUs (AMD EPYC).", "r²SCAN relaxation of the glass in our DFT code, 6 runs (116 atoms): 107 to 225 s each on 16 vCPUs (AMD EPYC, Intel Xeon).", "levels of the glass in our DFT code, once with HSE06 and twice with dielectric-dependent PBE0, 6 runs (116 atoms): 189 to 423 s each on 16 vCPUs (AMD EPYC).", "melt and quench of the film with PET-MAD, 16 runs (186 atoms): 1,170 to 4,324 s each on 4 vCPUs (AMD EPYC, Intel Xeon).", "relaxation of the sheet on the film with PET-MAD and D3, 16 runs (222 atoms): 430 to 1,488 s each on 4 vCPUs (AMD EPYC, Intel Xeon).", "r²SCAN+rVV10 relaxation of the stack in our DFT code, 16 runs (222 atoms): 100 to 202 s each on 16 vCPUs (AMD EPYC, Intel Xeon)."]}